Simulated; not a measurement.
{"formula": "Cs3La2US6", "space_group": "C2/m", "property": "altermagnetism and spin splitting", "method": {"name": "r²SCAN+rVV10", "program": "dft", "known_error": "Its classing of a given order agreed with a second analysis for all 137 antiferromagnets in our tests, so it is as sure as the calculated order and structure."}, "notes": ["The values leave out spin–orbit coupling.", "The remaining notes are on the crystal's structure and ground state.", "A partly filled 5f shell has several states in r²SCAN, and a calculation can end in one that is up to 0.1 eV per atom above the lowest, with another gap and another ranking of the magnetic orders.", "The moments on uranium are the spins alone, without the orbital moment, which opposes the spin and is usually as large or larger. The real moments on uranium, and their order, may be quite different, or they may vanish.", "r²SCAN puts the filled 5f levels of uranium too high and the empty ones too low, so the real gap may be much wider than r²SCAN's.", "The ground state's two gaps alone don't show whether spin–orbit coupling has inverted the bands.", "r²SCAN+rVV10 can choose the wrong magnetic order, or give one to a crystal that really has none."], "values": {"is_altermagnet": false, "largest_spin_moment_within_a_sphere_μB": 2.57}, "structure": {"cell": {"a": 7.392, "b": 12.817, "c": 8.402, "beta": 107.1}, "sites": [["Cs", "2a", 0, 0, 0], ["Cs", "4g", 0, 0.3317, 0], ["La", "4h", 0, 0.1664, 0.5], ["U", "2d", 0, 0.5, 0.5], ["S", "4i", 0.2366, 0, 0.689], ["S", "8j", 0.2256, 0.3367, 0.6878]], "relaxed_in": "r²SCAN+rVV10", "starting_structure": "a calculated one from the Alexandria database"}, "ground_state": {"method": "r²SCAN+rVV10", "program": "dft", "energy_above_hull_meV_per_atom": 4, "magnetic_order": "antiferromagnetic"}, "notes_on_the_results": {"notes": ["In the calculated order, spins are opposed in 2/3 of the U–U pairs at 7.40 Å and in none at 8.40 Å. The real crystal's pattern can be another.", "It isn't an altermagnet, since a translation takes one spin's atoms to the other's, which makes the two spins' bands the same at every k-point. None of the orders that were searched is one."]}}